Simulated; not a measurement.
{"about": "The threshold displacement energy is the least kinetic energy that one atom of a crystal has to be given for a defect to be left behind. It decides which ions and electrons damage the crystal in plasma etching, ion implantation and electron microscopy, and it depends strongly on the direction of the kick.", "case": "N, bonded to 4 Al, in AlN (wurtzite structure), kicked in one direction (random direction 6, along [0.45 −1 0.55 0.56], 32° from pointing at a bonded neighbour)", "series": ["Displacing N, bonded to 4 Al, in AlN (wurtzite structure), as the kick's direction (indexed in hexagonal axes) changes", "Displacing an atom X, bonded to 4 A, in crystals AX of the wurtzite structure, with the kick's direction fixed (random direction 6, along [0.45 −1 0.55 0.56], 32° from pointing at a bonded neighbour), as the crystal changes"], "method": "Born–Oppenheimer molecular dynamics in r²SCAN, in VASP (plane waves to 400 eV, the PAW files Al_GW, N_GW_new, the Γ point alone, no spin, and Gaussian smearing of 0.1 eV), in a cell of 192 atoms at the lattice constants of r²SCAN. One atom of the relaxed crystal is given the kick, and our own velocity Verlet integrator moves the atoms on VASP's forces. Friction on the half of the atoms that lie farthest from the kick stands in for the rest of the crystal. A trajectory ends once every atom is back on a site of its own element, though not necessarily its first one, or once the damage has stopped changing. What is left is then relaxed, and counts as damage if an atom is still out of place and the cell lies over 0.5 eV above the perfect one. The kick is raised in strides of 20%, or more while no atom gets far, and the first stride that leaves damage is halved. Where an atom first went over 1.8 bonds and came back, at under two thirds of the threshold, the kicks 9.5% on either side are tried too.", "limits": "The nuclei are classical and start at rest, with no thermal or zero-point motion, which would blur the threshold. The electrons stay in their lowest state without spin, so excited states and doping play no part. The cell as a whole is neutral, though a vacancy and an interstitial in it can take opposite charges. Damage counts as lasting if it's still there at the end, however small the barrier to its healing, so much of it may not survive at room temperature. A stronger kick doesn't always leave more damage, and a narrow window of damage can be missed between the kicks that were tried, or below them.", "tests_of_the_method": "The cell's size, the friction and the rules for ending a trajectory were tested without DFT, on 180 thresholds in eight classical models of Si, diamond, SiC, GaN, CdTe, quartz and MgO, against longer runs in cells of about 4,000 atoms with no friction, and with the damage relaxed in both. Of the thresholds for any damage, 60% were the same and 86% within 20%, but 8% differed by over a factor of 1.5, and those for a vacancy and an interstitial did about as well. In the same models a search in steps of 9.5% found a lower window of damage in a tenth of the cases, a median 30% lower. The PAW files' errors at short range are from two free atoms' energy in r²SCAN, in VASP at 400 eV, less that with all electrons, in PySCF. Of 24 relaxed vacancy–interstitial pairs that were drawn at random (in Al2O3, AlN, GaAs, Ge, MgO, Si3N4, SiC, SiGe, SiO2), and run for 0.5 ps at about 250 K, 24 lasted. ", "lab_check": "In tetrahedral semiconductors this method passed its check against measurements. It sets r²SCAN's least threshold for a vacancy and an interstitial, over 10 to 16 directions, against one study's least threshold for each atom, as measured by irradiation with electrons: Si in Si, 10.4 against 12.9 eV (−19%, Loferski and Rappaport, Phys. Rev. 111, 432 (1958)); Ge in Ge, 9.52 against 14.5 eV (−34%, Loferski and Rappaport, Phys. Rev. 111, 432 (1958)); C in diamond, 31.1 against 35 eV (−11%, Phys. Rev. B 14, 3690 (1976)); C in SiC (3C), 18 against 21 eV (−14%, Limoge, C. R. Physique 9, 370 (2008)); As in GaAs, 10.4 against 10 eV (+4%, Barry et al., IEEE Trans. Nucl. Sci. 37, 1726 (1990)); P in InP, 10.4 against 8 eV (+30%, Massarani and Bourgoin, Phys. Rev. B 34, 2470 (1986)); Ga in GaN, 23.7 against 19 eV (+25%, IEEE Trans. Nucl. Sci. (2002)). The median error is 19%, against a pass mark of 25%. Of the 13 pairs whose measured values differ by a factor of 1.5 or more, 11 are in the right order, against a mark of 80%, and the error in their log ratios is 32% of those ratios' size, against a mark of 50%. Our rule for an empty site was changed after InP's first results had been seen. That is 7 of the 14 atoms that were planned, and the rest were left out for their cost and their little use in chips. Indium in InP wasn't among them, as its two measurements disagree (3 to 4 eV, and 6.7), but our 10.4 eV is at least 55% over both, and with 6.7 the pairs' order would just miss its mark. Our damage may be among any element and has to last only a picosecond or less, whereas a measurement is put down to one element, and sees only defects that last far longer.", "crystal_in_r²SCAN": {"name": "AlN (wurtzite structure)", "axes_in_which_directions_are_indexed_Å": {"a": [3.103, 0.0, 0.0], "b": [-1.552, 2.687, 0.0], "c": [0.0, 0.0, 4.976]}, "volume_per_atom_Å³": 10.37, "masses_Da": {"Al": 26.98, "N": 14.01}, "shortest_distance_between_the_supercell's_images_Å": 13.6, "the_struck_atom's_bonds_Å": {"Al": [1.89, 1.89, 1.89, 1.9]}, "the_struck_atom's_Bader_charge": -2.4, "mean_Bader_charges": {"Al": 2.4, "N": -2.4}}, "direction": {"name": "random direction 6, along [0.45 −1 0.55 0.56], 32° from pointing at a bonded neighbour", "unit_vector": [0.386, -0.769, 0.51], "atoms_near_its_line": [{"element": "Al", "ahead_Å": 0.39, "aside_Å": 1.85}, {"element": "Al", "ahead_Å": 1.59, "aside_Å": 1.02}, {"element": "N", "ahead_Å": 2.56, "aside_Å": 1.69}, {"element": "N", "ahead_Å": 2.66, "aside_Å": 1.59}, {"element": "N", "ahead_Å": 4.02, "aside_Å": 1.68}, {"element": "Al", "ahead_Å": 4.23, "aside_Å": 1.08}]}, "threshold_displacement_energy_in_r²SCAN": {"for_any_lasting_damage": {"eV": 21.6, "between_eV": [20.6, 22.6]}, "for_a_vacancy_and_an_interstitial": {"eV": 21.6, "between_eV": [20.6, 22.6]}, "about": "Each is the middle of the two kicks that it lies between. The second needs an empty site: one that is left over when as many sites as possible are each given an atom of their own, within 0.8 of their shortest bond, or 0.65 for an atom of another element that has a nearer site. The second is usually sought up to three times the first, or 153 eV. The first also counts switched bonds and swapped atoms, if they cost over 0.5 eV. Either counts damage among any of the crystal's elements, and not only the struck one."}, "kicks_tried_in_r²SCAN": [{"kick_eV": 11.9, "outcome": "no damage: the crystal healed", "farthest_move_of_the_struck_atom_Å": 1.17, "most_kinetic_energy_of_another_atom_eV": 2.7, "fs": 63, "steps": 33, "drift_in_energy_as_percent_of_the_kick": 1.3}, {"kick_eV": 17.2, "outcome": "no damage: the crystal healed", "farthest_move_of_the_struck_atom_Å": 1.72, "most_kinetic_energy_of_another_atom_eV": 3.7, "fs": 74, "steps": 39, "drift_in_energy_as_percent_of_the_kick": 0.6}, {"kick_eV": 20.6, "outcome": "no damage: the crystal healed", "farthest_move_of_the_struck_atom_Å": 2.43, "most_kinetic_energy_of_another_atom_eV": 4.2, "fs": 133, "steps": 70, "drift_in_energy_as_percent_of_the_kick": 1.4}, {"kick_eV": 22.6, "outcome": "damage (empty sites: 1 N; atoms between sites or sharing one: 2 N)", "farthest_move_of_the_struck_atom_Å": 3.96, "most_kinetic_energy_of_another_atom_eV": 4.5, "stored_energy_eV": 9.5, "fs": 297, "steps": 116, "drift_in_energy_as_percent_of_the_kick": 0.8}, {"kick_eV": 24.8, "outcome": "damage (empty sites: 1 N; atoms between sites or sharing one: 2 N)", "farthest_move_of_the_struck_atom_Å": 4.15, "most_kinetic_energy_of_another_atom_eV": 4.8, "stored_energy_eV": 9.51, "fs": 374, "steps": 132, "drift_in_energy_as_percent_of_the_kick": 1.5}], "course_of_the_weakest_damaging_kick_in_r²SCAN": {"kick_eV": 22.6, "columns": ["fs", "the struck atom's distance from its site, Å", "its kinetic energy, eV", "the cell's potential energy, eV"], "rows": [[2.55, 0.44, 19.98, 2.59], [3.84, 0.65, 16.51, 5.93], [5.17, 0.83, 12.51, 9.31], [8.28, 1.17, 9.45, 9.01], [12.12, 1.5, 6.97, 10.65], [17.6, 1.92, 3.77, 14.17], [26.71, 2.47, 1.98, 16.61], [38.42, 3.05, 2.51, 15.94], [58.34, 3.62, 0.05, 18.79], [87.94, 3.42, 0.24, 16.68], [132.23, 3.89, 0.2, 15.68], [195.26, 3.61, 0.27, 14.84], [293.5, 3.73, 0.03, 13.4]], "highest_potential_energy": {"eV": 18.91, "as_percent_of_the_kick": 84, "fs": 55.5, "the_struck_atom's_distance_from_its_site_Å": 3.6}, "most_kinetic_energy_of_another_atom": {"element": "Al", "eV": 4.49, "fs": 10.2}, "closest_approaches_Å": {"Al–Al": 2.41, "Al–N": 1.33, "N–N": 1.25}, "error_of_the_PAW_files_for_two_free_atoms_that_close_as_percent_of_the_kick": {"Al–N": 0.2, "N–N": 0.3}}, "what_it_leaves_in_r²SCAN": {"kick_eV": 22.6, "the_struck_atom_ends": "sharing a site of N with an atom of N, 3.7 Å from its start", "empty_sites": [{"element": "N", "from_the_struck_atom's_site_Å": 0.0}], "atoms_out_of_place": 2, "those_atoms": [{"atom": "the struck N (number 2)", "moved_Å": 3.69, "nearest_site": "N", "from_that_site_Å": 0.67, "from_the_nearest_empty_site_or_its_periodic_image_Å": 3.69, "shares_that_site_with_number": 67, "neighbours_Å": [["N", 1.51], ["Al", 1.8], ["Al", 1.86], ["Al", 1.86]]}, {"atom": "another N (number 67)", "moved_Å": 0.91, "nearest_site": "N", "from_that_site_Å": 0.91, "from_the_nearest_empty_site_or_its_periodic_image_Å": 5.14, "shares_that_site_with_number": 2, "neighbours_Å": [["N", 1.51], ["Al", 1.75], ["Al", 1.99], ["Al", 2.0], ["Al", 2.03]]}], "atoms_that_took_a_like_atom's_site": 0, "stored_energy_eV": 9.5, "stored_as_percent_of_the_kick": 42}, "energies_by_method": {"about": "Single points in VASP, without spin, on the r²SCAN structures from the kick of 22.6 eV, each less the perfect cell's energy in the same method. They show how far the methods agree on the energies behind the threshold, and aren't thresholds themselves.", "potential_energy_of_its_highest_frame": {"r²SCAN": {"eV": 18.91}, "PBEsol": {"eV": 17.56, "percent_over_r²SCAN": -7.1}, "RPBE": {"eV": 18.14, "percent_over_r²SCAN": -4.0}, "HSE06": {"eV": 18.56, "percent_over_r²SCAN": -1.8}, "with_other_settings": {"r²SCAN on four k-points": {"eV": 18.92, "percent_over_r²SCAN": 0.1}}, "the_methods_agree_on_its_sign": true}, "energy_stored_in_the_relaxed_damage": {"r²SCAN": {"eV": 9.5}, "PBEsol": {"eV": 8.74, "percent_over_r²SCAN": -8.1}, "RPBE": {"eV": 9.09, "percent_over_r²SCAN": -4.4}, "HSE06": {"eV": 9.24, "percent_over_r²SCAN": -2.7}, "with_other_settings": {"r²SCAN on four k-points": {"eV": 9.53, "percent_over_r²SCAN": 0.2}}, "the_methods_agree_on_its_sign": true}, "spin": "In r²SCAN, a start from parallel moments on the atoms around the damage finds no lower state with spin."}, "projectiles_from_r²SCAN's_threshold_for_any_damage": {"about": "The least energy with which each could hand a free atom of this element 21.6 eV, in one head-on collision. These aren't a real ion's thresholds: it loses energy on its way in and pushes on several atoms at once, but in a compound can hand on more by way of another element's atom.", "ions_eV": {"H": 86.2, "He": 31.2, "B": 22.0, "F": 22.1, "Ar": 28.1, "As": 40.7, "Xe": 62.0}, "electron_keV": 123.0}, "structures": {"about": "Lengths are in Å, positions are Cartesian, and atoms are counted from 0.", "primitive_cell": {"symbols": ["Al", "Al", "N", "N"], "cell": [[3.1032, 0.0, 0.0], [-1.5516, 2.6875, 0.0], [0.0, 0.0, 4.9755]], "positions": [[0.0, 1.7916, 4.9638], [1.5516, 0.8958, 2.4761], [0.0, 1.7916, 1.8864], [1.5516, 0.8958, 4.3742]]}, "struck_atom_of_the_primitive_cell": 2, "supercell_in_primitive_vectors": [[3, 3, -2], [-3, -3, -2], [1, 5, 0]], "struck_atom_of_the_supercell": {"number": 2, "starts_at": [-3.103, -3.583, -8.065]}, "supercell_after_the_kick_of_22.6_eV": {"symbols": ["Al", "Al", "N", "N", "Al", "Al", "N", "N", "Al", "Al", "N", "N", "Al", "Al", "N", "N", "Al", "Al", "N", "N", "Al", "Al", "N", "N", "Al", "Al", "N", "N", "Al", "Al", "N", "N", "Al", "Al", "N", "N", "Al", "Al", "N", "N", "Al", "Al", "N", "N", "Al", "Al", "N", "N", "Al", "Al", "N", "N", "Al", "Al", "N", "N", "Al", "Al", "N", "N", "Al", "Al", "N", "N", "Al", "Al", "N", "N", "Al", "Al", "N", "N", "Al", "Al", "N", "N", "Al", "Al", "N", "N", "Al", "Al", "N", "N", "Al", "Al", "N", "N", "Al", "Al", "N", "N", "Al", "Al", "N", "N", "Al", "Al", "N", "N", "Al", "Al", "N", "N", "Al", "Al", "N", "N", "Al", "Al", "N", "N", "Al", "Al", "N", "N", "Al", "Al", "N", "N", "Al", "Al", "N", "N", "Al", "Al", "N", "N", "Al", "Al", "N", "N", "Al", "Al", "N", "N", "Al", "Al", "N", "N", "Al", "Al", "N", "N", "Al", "Al", "N", "N", "Al", "Al", "N", "N", "Al", "Al", "N", "N", "Al", "Al", "N", "N", "Al", "Al", "N", "N", "Al", "Al", "N", "N", "Al", "Al", "N", "N", "Al", "Al", "N", "N", "Al", "Al", "N", "N", "Al", "Al", "N", "N", "Al", "Al", "N", "N", "Al", "Al", "N", "N"], "cell": [[4.6548, 8.0624, -9.9511], [-4.6548, -8.0624, -9.9511], [-4.6548, 13.4373, 0.0]], "positions": [[-3.1, -3.59, -4.98], [-1.49, -4.52, -7.42], [-3.1, -6.6, -5.94], [-1.51, -4.41, -5.56], [-4.66, -0.91, -4.98], [-3.11, -1.76, -7.46], [-4.65, -0.91, -8.07], [-3.1, -1.8, -5.59], [-6.18, 1.73, -4.98], [-4.66, 0.89, -7.48], [-6.21, 1.78, -8.07], [-4.64, 0.87, -5.59], [-7.76, 4.18, -4.82], [-6.21, 3.58, -7.47], [-7.76, 4.49, -8.07], [-6.19, 3.5, -5.58], [-1.55, -0.89, -9.95], [-0.03, -1.84, -12.39], [-1.54, -0.9, -13.02], [-0.03, -1.81, -10.51], [-1.54, -0.89, -5.0], [0.01, -1.78, -7.48], [-1.56, -0.91, -8.06], [0.02, -1.77, -5.59], [-1.55, -0.89, -0.01], [0.0, -1.78, -2.5], [-1.55, -0.9, -3.1], [0.0, -1.79, -0.6], [-3.1, 1.79, -9.96], [-1.55, 0.91, -12.43], [-3.11, 1.79, -13.04], [-1.56, 0.89, -10.54], [-3.11, 1.79, -4.99], [-1.55, 0.91, -7.48], [-3.11, 1.79, -8.06], [-1.55, 0.9, -5.58], [-3.1, 1.79, -0.01], [-1.56, 0.89, -2.52], [-3.11, 1.79, -3.1], [-1.56, 0.89, -0.63], [-4.69, 4.48, -4.98], [-3.12, 3.59, -7.47], [-4.67, 4.48, -8.07], [-3.12, 3.59, -5.57], [-4.64, 4.48, 0.0], [-3.11, 3.58, -2.51], [-4.67, 4.48, -3.08], [-3.09, 3.58, -0.6], [-6.22, 7.18, -4.95], [-4.67, 6.27, -7.48], [-6.17, 7.2, -8.16], [-4.68, 6.27, -5.59], [0.02, 1.78, -10.0], [1.55, 0.86, -12.68], [-0.06, 1.86, -12.99], [1.55, 0.89, -10.62], [0.0, 1.79, -5.0], [1.55, 0.89, -7.5], [0.0, 1.79, -8.08], [1.55, 0.89, -5.59], [-0.02, 1.8, -0.08], [1.55, 0.89, -2.51], [0.0, 1.79, -3.09], [1.55, 0.9, -0.61], [0.02, 1.81, 5.0], [1.55, 0.95, 2.29], [-0.03, 1.83, 1.79], [1.55, 0.55, 5.21], [-1.55, 4.48, -9.95], [-0.01, 3.61, -12.42], [-1.57, 4.5, -13.02], [0.0, 3.6, -10.53], [-1.57, 4.48, -5.0], [0.0, 3.58, -7.49], [-1.56, 4.48, -8.06], [-0.01, 3.59, -5.58], [-1.56, 4.49, -0.02], [-0.01, 3.59, -2.53], [-1.56, 4.48, -3.1], [0.0, 3.6, -0.63], [-3.1, 7.16, -9.96], [-1.55, 6.28, -12.44], [-3.11, 7.16, -13.04], [-1.55, 6.28, -10.54], [-3.12, 7.16, -4.99], [-1.55, 6.27, -7.47], [-3.11, 7.16, -8.06], [-1.56, 6.28, -5.58], [-3.11, 7.17, -0.01], [-1.55, 6.27, -2.51], [-3.1, 7.17, -3.09], [-1.55, 6.27, -0.61], [-4.65, 9.85, -9.95], [-3.1, 8.95, -12.45], [-4.67, 9.82, -13.04], [-3.11, 8.96, -10.54], [-4.63, 9.89, -4.97], [-3.1, 8.95, -7.46], [-4.66, 9.85, -8.06], [-3.1, 8.96, -5.57], [-4.65, 9.86, -0.01], [-3.11, 8.96, -2.5], [-4.64, 9.88, -3.08], [-3.1, 8.96, -0.6], [1.55, 4.49, -9.95], [3.11, 3.61, -12.43], [1.55, 4.49, -13.03], [3.1, 3.6, -10.53], [1.55, 4.48, -5.0], [3.1, 3.57, -7.49], [1.55, 4.49, -8.05], [3.08, 3.56, -5.59], [1.55, 4.48, -0.11], [3.09, 3.57, -2.52], [1.55, 4.48, -3.09], [3.1, 3.59, -0.62], [0.01, 7.16, -9.95], [1.56, 6.27, -12.45], [0.01, 7.16, -13.04], [1.56, 6.28, -10.55], [0.0, 7.17, -4.99], [1.56, 6.28, -7.47], [0.0, 7.16, -8.06], [1.56, 6.28, -5.57], [-0.01, 7.17, -0.02], [1.55, 6.28, -2.52], [0.0, 7.17, -3.09], [1.55, 6.27, -0.59], [-1.55, 9.84, -9.94], [0.01, 8.94, -12.44], [-1.54, 9.81, -13.03], [0.0, 8.95, -10.55], [-1.54, 9.85, -4.99], [0.01, 8.96, -7.47], [-1.55, 9.84, -8.05], [0.01, 8.96, -5.57], [-1.55, 9.85, -0.02], [0.0, 8.96, -2.5], [-1.55, 9.85, -3.09], [0.0, 8.96, -0.6], [-3.1, 12.55, -10.01], [-1.52, 11.59, -12.38], [-3.1, 12.36, -12.88], [-1.52, 11.62, -10.5], [-3.09, 12.55, -5.0], [-1.55, 11.65, -7.49], [-3.1, 12.54, -8.09], [-1.55, 11.64, -5.59], [-3.1, 12.53, -0.02], [-1.55, 11.64, -2.51], [-3.1, 12.54, -3.1], [-1.55, 11.64, -0.61], [3.14, 7.17, -4.98], [4.66, 6.27, -7.46], [3.11, 7.17, -8.06], [4.64, 6.2, -5.58], [1.57, 9.85, -4.99], [3.12, 8.96, -7.48], [1.56, 9.85, -8.06], [3.13, 8.96, -5.58], [0.0, 12.53, -5.0], [1.55, 11.64, -7.47], [0.01, 12.54, -8.05], [1.56, 11.65, -5.57], [0.0, 12.54, -0.02], [1.55, 11.64, -2.5], [0.0, 12.53, -3.1], [1.55, 11.64, -0.6], [-1.57, 15.22, -10.01], [0.0, 14.34, -12.44], [-1.49, 15.3, -12.99], [0.01, 14.32, -10.54], [-1.56, 15.21, -5.0], [-0.01, 14.34, -7.49], [-1.55, 15.22, -8.09], [0.0, 14.33, -5.58], [-1.53, 15.23, -0.07], [0.01, 14.32, -2.52], [-1.56, 15.22, -3.09], [0.01, 14.32, -0.62], [3.08, 12.57, -4.96], [4.6, 11.61, -7.43], [3.11, 12.55, -8.07], [4.62, 11.72, -5.57], [1.54, 15.22, -4.99], [3.09, 14.34, -7.47], [1.55, 15.23, -8.07], [3.09, 14.35, -5.58], [-0.03, 17.86, -4.99], [1.55, 17.02, -7.48], [0.0, 17.92, -8.06], [1.55, 17.01, -5.57]]}}, "run_times": ["r²SCAN relaxation of the crystal's own cell in VASP (4 atoms): 152 s on 16 vCPUs (AMD EPYC).", "r²SCAN relaxation in VASP (192 atoms): 299 s on 32 vCPUs (Intel Xeon).", "a leg of a r²SCAN trajectory in VASP, 8 runs (192 atoms): 429 to 3,660 s each on 32 vCPUs (AMD EPYC, Intel Xeon).", "r²SCAN relaxation after a trajectory, in VASP, 2 runs (192 atoms): 538 to 969 s each on 32 vCPUs (AMD EPYC, Intel Xeon).", "single points in VASP (r²SCAN, PBEsol, RPBE), 3 runs (192 atoms): 198 to 219 s each on 32 vCPUs (AMD EPYC).", "single point in VASP (r²SCAN), 4 runs (192 atoms): 211 to 407 s each on 32 vCPUs (AMD EPYC, Intel Xeon).", "single points in VASP (r²SCAN, HSE06), 3 runs (192 atoms): 705 to 999 s each on 32 vCPUs (AMD EPYC).", "r²SCAN single point in VASP, with Bader's charges by critic2 (192 atoms): 220 s on 32 vCPUs (AMD EPYC)."]}